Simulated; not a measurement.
{"material": "amorphous C₇₁H₂₃Si₆ at 2.250 g/cm³", "family": "covalent amorphous films", "design": {"base": "C", "second": "H", "second_percent": 23, "third": "Si", "third_percent": 6, "fourth": null, "fourth_percent": 0, "packing": 80}, "nominal_atomic_percent": {"C": 71.0, "H": 23.0, "Si": 6.0}, "method": "One cell of this glass, which learned potentials quenched from the melt and DFT then relaxed. One cell's values scatter about the glass's. Springs hindered gas molecules from forming while it was hot, and where there is Si they also hinder any O from bonding to C or H. The density is an input. So fast a quench leaves far more dangling bonds than a real film has, and the composition may really crystallise or unmix. VASP then calculated the cells in r²SCAN+rVV10 at one k-point, without spin. A cell counts as relaxed if no force is over 0.15 eV/Å. A learned potential proposes how the ions follow a strain or a field, and directions in which it slides are pinned. That can leave one cell's modulus a fifth too high. The moduli are Voigt's averages, an upper bound. Neighbours are counted within 0.4 Å of the sum of their covalent radii but not across four-membered rings, and their means are over the atoms other than hydrogen. The mean bond length averages each kind of bond's median, and leaves out bonds to hydrogen. The formation energy is from the elements' crystals and molecules, whose runs had their own cutoff and k-meshes, with no correction. The electrons' responses are plain r²SCAN's. The spectrum is of independent electrons on a finer mesh, with the empty bands raised by HSE06's shift. The index is at 633 nm, from ε∞ in a finite field, with that spectrum's dispersion. A defect's absorption can pull a cell's index below √ε∞.", "check_against_measurements": {"summary": "Against measurements on deposited films, at their measured densities, this method's mean error, and its root-mean-square error in a change, were: Young's modulus 15% high and 31% (9 cases, and 4 with no value); index 31% high and 76% (10 cases, and 7 with no value); dielectric constant κ 4% low and 23% (13 cases, and 1 with no value). Over amorphous materials of all sorts, they were 1% high and 2% for 50 bond lengths, and 1% high and 13% for 53 coordination numbers. The index did no better than predicting no change. No formation energy or thermal conductivity was compared.", "properties": {"Young's modulus": {"bar": "missed, with an error in a change of 31%, against a bar of 22% and 143% for predicting no change", "least_change_taken_as_resolved": "37%"}, "dielectric constant κ": {"bar": "missed, with an error in a change of 23%, against a bar of 15% and 40% for predicting no change", "least_change_taken_as_resolved": "27%"}, "mean bond length": {"bar": "missed, with an error in a change of 2.7% among films, against a bar of 2% and 22% for predicting no change", "least_change_taken_as_resolved": "4%"}, "mean coordination number": {"bar": "missed, with an error in a change of 13% (15% among films), against a bar of 10% and 69% for predicting no change", "least_change_taken_as_resolved": "17%"}}, "failed": {"refractive index": "an error in a change of 76%, against a bar of 3.5% and 18% for predicting no change"}}, "atoms_in_the_cell": {"C": 86, "H": 28, "Si": 7}, "density_g_per_cm3": 2.25, "youngs_modulus_gpa": 221.061, "mean_coordination": 3.355, "mean_bond_length_angstrom": 1.538, "formation_energy_ev_per_atom": 0.304, "pressure_gpa": 7.539, "bulk_modulus_gpa": 164.024, "shear_modulus_gpa": 86.665, "failures": [], "structure_from_the_learned_potential": {"cubic_cell_side_angstrom": 9.755, "positions_angstrom": {"C": [[0.477, 3.731, 5.894], [9.396, 7.076, 0.78], [1.979, 1.893, 0.265], [5.04, 7.248, 4.555], [8.741, 5.998, 6.787], [0.97, 2.142, 1.357], [0.394, 0.298, 9.194], [6.361, 2.301, 2.196], [1.684, 6.251, 3.404], [2.63, 0.548, 7.563], [8.741, 1.539, 6.969], [3.486, 0.354, 8.65], [8.082, 3.574, 3.321], [0.256, 0.744, 6.967], [7.501, 5.544, 4.689], [0.053, 1.173, 1.569], [9.144, 8.434, 1.03], [7.561, 0.452, 1.652], [3.404, 3.756, 6.373], [0.677, 3.634, 1.277], [9.475, 3.815, 0.063], [9.295, 9.597, 4.809], [9.744, 8.007, 7.741], [3.074, 0.428, 2.645], [7.73, 1.19, 6.047], [5.933, 4.907, 9.28], [0.508, 0.2, 5.678], [1.727, 7.299, 4.454], [2.687, 3.187, 0.178], [8.369, 4.773, 9.751], [5.312, 3.161, 2.751], [1.494, 1.515, 7.511], [2.671, 5.364, 1.233], [7.342, 3.228, 8.066], [0.275, 9.097, 3.62], [8.464, 7.395, 7.275], [6.245, 0.979, 1.744], [0.364, 9.581, 0.853], [1.246, 5.014, 3.923], [6.518, 1.926, 6.164], [8.33, 6.154, 0.542], [6.351, 2.946, 7.079], [5.737, 8.473, 5.261], [5.941, 6.16, 0.137], [3.514, 8.298, 6.564], [3.12, 0.856, 0.213], [9.579, 2.757, 8.907], [0.137, 9.428, 8.061], [7.201, 9.223, 8.288], [3.932, 3.256, 9.345], [7.264, 8.038, 7.405], [8.478, 1.431, 1.955], [0.941, 1.712, 8.915], [7.714, 2.556, 2.421], [2.274, 1.369, 4.796], [5.942, 0.126, 8.613], [2.426, 6.437, 2.225], [3.858, 5.44, 0.485], [3.127, 7.716, 2.119], [6.002, 7.726, 6.692], [7.201, 4.274, 9.04], [7.047, 6.77, 0.642], [4.737, 9.39, 8.32], [4.662, 6.55, 0.596], [2.749, 9.434, 6.462], [6.763, 8.027, 1.228], [4.335, 7.667, 1.357], [8.424, 6.68, 4.312], [5.17, 0.147, 1.514], [7.192, 4.523, 3.701], [6.786, 9.247, 4.413], [2.029, 4.161, 0.944], [8.917, 5.705, 5.285], [5.437, 8.543, 1.417], [7.847, 8.882, 1.333], [8.548, 2.502, 7.971], [4.666, 8.162, 7.482], [2.75, 1.507, 3.533], [7.941, 0.16, 5.085], [3.791, 0.609, 1.375], [1.71, 8.726, 4.04], [1.903, 9.721, 5.253], [0.352, 4.846, 4.966], [5.857, 4.541, 3.03], [2.719, 8.875, 2.919], [4.574, 4.441, 9.51]], "H": [[5.154, 7.166, 3.483], [6.035, 1.076, 9.114], [7.943, 5.341, 7.145], [0.376, 7.416, 8.573], [8.22, 7.65, 4.706], [5.117, 5.108, 3.587], [9.308, 3.169, 5.927], [5.007, 9.245, 5.486], [1.37, 9.252, 1.122], [7.831, 0.256, 7.911], [0.723, 7.81, 6.947], [6.177, 0.252, 3.919], [4.943, 2.727, 3.687], [0.963, 7.113, 5.201], [8.828, 6.614, 3.312], [9.583, 8.318, 3.04], [5.723, 1.731, 5.453], [4.37, 2.424, 8.828], [7.721, 8.993, 9.203], [0.665, 6.757, 0.645], [0.217, 4.091, 2.141], [2.964, 2.498, 3.17], [7.151, 8.625, 3.608], [4.452, 3.223, 2.086], [0.378, 0.228, 3.018], [9.055, 3.513, 3.768], [1.778, 4.125, 3.608], [5.983, 5.065, 2.079]], "Si": [[5.043, 4.175, 6.675], [3.336, 7.13, 8.437], [2.015, 2.68, 6.109], [2.843, 5.412, 6.915], [5.983, 6.095, 5.69], [3.348, 7.005, 5.326], [0.569, 5.014, 7.297]]}}, "structure_relaxed_by_dft": {"cubic_cell_side_angstrom": 9.755, "positions_angstrom": {"C": [[0.43, 3.666, 5.818], [9.432, 7.083, 0.789], [2.002, 1.908, 0.256], [5.045, 7.24, 4.569], [8.728, 6.016, 6.767], [0.999, 2.151, 1.374], [0.454, 0.288, 9.2], [6.358, 2.314, 2.152], [1.682, 6.253, 3.396], [2.66, 0.584, 7.545], [8.731, 1.519, 7.004], [3.502, 0.382, 8.63], [8.059, 3.594, 3.304], [0.261, 0.746, 6.972], [7.484, 5.54, 4.684], [0.066, 1.193, 1.567], [9.172, 8.438, 1.037], [7.576, 0.454, 1.645], [3.399, 3.764, 6.308], [0.689, 3.646, 1.275], [9.486, 3.813, 0.071], [9.292, 9.589, 4.817], [0.029, 7.997, 7.719], [3.093, 0.442, 2.65], [7.706, 1.16, 6.105], [5.95, 4.916, 9.306], [0.5, 0.18, 5.687], [1.722, 7.314, 4.448], [2.697, 3.207, 0.157], [8.39, 4.778, 0.007], [5.296, 3.148, 2.74], [1.498, 1.522, 7.501], [2.678, 5.387, 1.222], [7.34, 3.224, 8.095], [0.261, 9.099, 3.614], [8.489, 7.419, 7.243], [6.255, 0.986, 1.738], [0.389, 9.591, 0.86], [1.245, 5.025, 3.885], [6.501, 1.897, 6.208], [8.363, 6.146, 0.58], [6.349, 2.949, 7.107], [5.72, 8.482, 5.268], [5.971, 6.143, 0.208], [3.486, 8.288, 6.585], [3.139, 0.867, 0.204], [9.594, 2.761, 8.919], [0.188, 9.417, 8.065], [7.197, 9.206, 8.328], [3.934, 3.286, 9.302], [7.297, 8.089, 7.352], [8.489, 1.451, 1.945], [0.964, 1.715, 8.916], [7.717, 2.574, 2.389], [2.268, 1.364, 4.789], [5.954, 0.203, 8.514], [2.436, 6.446, 2.215], [3.855, 5.473, 0.453], [3.133, 7.725, 2.119], [6.021, 7.752, 6.689], [7.213, 4.28, 9.063], [7.079, 6.75, 0.725], [4.761, 9.41, 8.29], [4.691, 6.549, 0.635], [2.768, 9.439, 6.451], [6.795, 8.012, 1.291], [4.357, 7.668, 1.388], [8.397, 6.678, 4.275], [5.185, 0.138, 1.531], [7.154, 4.52, 3.697], [6.779, 9.255, 4.419], [2.04, 4.179, 0.939], [8.892, 5.704, 5.258], [5.459, 8.54, 1.449], [7.875, 8.882, 1.374], [8.55, 2.493, 7.994], [4.683, 8.135, 7.517], [2.753, 1.524, 3.535], [7.928, 0.137, 5.118], [3.802, 0.603, 1.369], [1.704, 8.739, 4.033], [1.902, 9.719, 5.246], [0.358, 4.851, 4.963], [5.795, 4.537, 3.062], [2.723, 8.887, 2.916], [4.577, 4.471, 9.474]], "H": [[5.165, 7.139, 3.499], [6.044, 1.156, 9.017], [7.929, 5.375, 7.153], [0.429, 7.378, 8.524], [8.198, 7.655, 4.66], [5.045, 5.03, 3.686], [9.25, 3.121, 5.872], [4.984, 9.254, 5.494], [1.39, 9.272, 1.164], [8.027, 0.127, 8.318], [0.744, 7.825, 6.899], [6.191, 0.298, 3.946], [4.961, 2.673, 3.678], [0.945, 7.14, 5.184], [8.787, 6.596, 3.267], [9.566, 8.3, 3.056], [5.703, 1.7, 5.495], [4.386, 2.448, 8.801], [7.339, 8.686, 9.264], [0.7, 6.778, 0.601], [0.224, 4.108, 2.14], [2.965, 2.522, 3.178], [7.134, 8.645, 3.599], [4.417, 3.206, 2.094], [0.333, 0.233, 3.003], [9.03, 3.546, 3.763], [1.713, 4.123, 3.496], [5.862, 5.136, 2.15]], "Si": [[5.054, 4.142, 6.615], [3.361, 7.097, 8.46], [1.993, 2.68, 6.084], [2.862, 5.416, 6.908], [5.995, 6.106, 5.711], [3.336, 7.012, 5.322], [0.593, 5.03, 7.098]]}}, "run_times": ["melt and quenches on learned NEPs in LAMMPS, and an anneal on PET-MAD-S 1.6, 6 runs (121 to 123 atoms): 4,320 to 5,576 s each on 4 vCPUs (AMD EPYC, Intel Xeon).", "r²SCAN+rVV10 relaxation in VASP, 6 runs (121 to 123 atoms): 427 to 1,434 s each on 16 vCPUs (AMD EPYC, Intel Xeon).", "r²SCAN response to a field in VASP, with no result, 2 runs: 63 to 6,301 s each on 16 vCPUs (AMD EPYC).", "r²SCAN+rVV10 elastic constants in VASP, 6 runs (121 to 123 atoms): 562 to 1,397 s each on 16 vCPUs (AMD EPYC, Intel Xeon).", "HSE06 levels in VASP, 4 runs (121 to 123 atoms): 79 to 724 s each on 16 vCPUs (AMD EPYC).", "r²SCAN optical spectrum in VASP, 4 runs (121 to 123 atoms): 326 to 472 s each on 16 vCPUs (AMD EPYC).", "r²SCAN response to a field in VASP, 2 runs (121 to 123 atoms): 2,154 to 2,596 s each on 16 vCPUs (AMD EPYC).", "r²SCAN+rVV10 force constants in VASP, 2 runs (121 to 123 atoms): 418 to 450 s each on 16 vCPUs (AMD EPYC, Intel Xeon)."]}